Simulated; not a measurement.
{"formula": "Sn3O4", "space_group": "P2_1/c", "property": "shifts of the vibrations at Γ with pressure", "method": {"name": "harmonic modes at Γ, from force constants by displacements in r²SCAN+rVV10, in cells with 2% less and more volume, with the shape and atoms relaxed", "program": "The DFT code, with our own scripts for the modes and their slopes", "known_error": "In our tests on 14 insulators without moments, half of 62 measured slopes, all under 10 cm⁻¹ per GPa, were met within 0.4, and nine in ten within 1.1."}, "notes": ["A Grüneisen parameter is −d ln ν/d ln V, and a slope is that times the frequency over the bulk modulus, both at zero pressure and 0 K.", "In our tests, two codes' Grüneisen parameters differed by up to 0.15 for lines above 170 cm⁻¹, and mostly by up to 0.4 for those from 90 to 150, and none under 90 was compared. For a line near 90 cm⁻¹ that pressure softens fast, they were −5.9 and −4.4.", "Polar modes are taken at their transverse frequencies.", "The cell's angles change too, so the axes' changes needn't add up to the volume's.", "The values leave out spin–orbit coupling.", "The remaining notes are on the crystal's structure and ground state.", "The gap in r²SCAN+rVV10 is typically 20 to 30% too narrow, by our tests."], "structure": {"cell": {"a": 8.142, "b": 4.843, "c": 5.751, "beta": 94.85}, "sites": [["Sn", "2a", 0, 0, 0], ["Sn", "4e", 0.3263, 0.0018, 0.7091], ["O", "4e", 0.0965, 0.1975, 0.7245], ["O", "4e", 0.2313, 0.6802, 0.5028]], "relaxed_in": "r²SCAN+rVV10", "starting_structure": "a calculated one from the Materials Cloud three-dimensional crystals database, as copied in the data set Massive Atomic Diversity"}, "values": {"highest_mode_slope_cm-1_per_GPa": 9.3, "highest_mode_gruneisen_parameter": 0.44, "least_gruneisen_parameter_of_modes_from_50_cm-1": -1.4, "modes": [{"frequency_cm-1": 77, "symmetry": "Ag", "allowed_in": "Raman", "gruneisen_parameter": 1.6, "slope_cm-1_per_GPa": 3.6, "kinetic_energy_and_motion": "Sn 94%"}, {"frequency_cm-1": 89, "symmetry": "Au", "allowed_in": "infrared", "gruneisen_parameter": 0.3, "slope_cm-1_per_GPa": 0.9, "kinetic_energy_and_motion": "Sn 92%"}, {"frequency_cm-1": 93, "symmetry": "Bg", "allowed_in": "Raman", "gruneisen_parameter": 1.1, "slope_cm-1_per_GPa": 3.1, "kinetic_energy_and_motion": "Sn 95%"}, {"frequency_cm-1": 104, "symmetry": "Ag", "allowed_in": "Raman", "gruneisen_parameter": -1.4, "slope_cm-1_per_GPa": -4.4, "kinetic_energy_and_motion": "O 99%"}, {"frequency_cm-1": 104, "symmetry": "Bu", "allowed_in": "infrared", "gruneisen_parameter": 0.4, "slope_cm-1_per_GPa": 1.3, "kinetic_energy_and_motion": "Sn 90%"}, {"frequency_cm-1": 118, "symmetry": "Au", "allowed_in": "infrared", "gruneisen_parameter": 0.0, "slope_cm-1_per_GPa": 0.1, "kinetic_energy_and_motion": "Sn 91%"}, {"frequency_cm-1": 132, "symmetry": "Bg", "allowed_in": "Raman", "gruneisen_parameter": 0.5, "slope_cm-1_per_GPa": 2.1, "kinetic_energy_and_motion": "Sn 87%"}, {"frequency_cm-1": 135, "symmetry": "Bu", "allowed_in": "infrared", "gruneisen_parameter": 0.6, "slope_cm-1_per_GPa": 2.5, "kinetic_energy_and_motion": "Sn 95%"}, {"frequency_cm-1": 139, "symmetry": "Ag", "allowed_in": "Raman", "gruneisen_parameter": 0.1, "slope_cm-1_per_GPa": 0.5, "kinetic_energy_and_motion": "Sn 94%"}, {"frequency_cm-1": 149, "symmetry": "Au", "allowed_in": "infrared", "gruneisen_parameter": 0.2, "slope_cm-1_per_GPa": 1.1, "kinetic_energy_and_motion": "Sn 96%"}, {"frequency_cm-1": 170, "symmetry": "Bg", "allowed_in": "Raman", "gruneisen_parameter": 0.25, "slope_cm-1_per_GPa": 1.3, "kinetic_energy_and_motion": "Sn 96%"}, {"frequency_cm-1": 172, "symmetry": "Ag", "allowed_in": "Raman", "gruneisen_parameter": 0.46, "slope_cm-1_per_GPa": 2.3, "kinetic_energy_and_motion": "Sn 94%"}, {"frequency_cm-1": 188, "symmetry": "Bu", "allowed_in": "infrared", "gruneisen_parameter": -0.11, "slope_cm-1_per_GPa": -0.6, "kinetic_energy_and_motion": "O 89%"}, {"frequency_cm-1": 210, "symmetry": "Au", "allowed_in": "infrared", "gruneisen_parameter": 0.06, "slope_cm-1_per_GPa": 0.4, "kinetic_energy_and_motion": "Sn 69%, O 31%"}, {"frequency_cm-1": 233, "symmetry": "Bu", "allowed_in": "infrared", "gruneisen_parameter": -0.2, "slope_cm-1_per_GPa": -1.4, "kinetic_energy_and_motion": "O 62%, Sn 38%"}, {"frequency_cm-1": 233, "symmetry": "Ag", "allowed_in": "Raman", "gruneisen_parameter": -0.17, "slope_cm-1_per_GPa": -1.2, "kinetic_energy_and_motion": "O 97%"}, {"frequency_cm-1": 234, "symmetry": "Au", "allowed_in": "infrared", "gruneisen_parameter": -0.13, "slope_cm-1_per_GPa": -0.9, "kinetic_energy_and_motion": "O 71%, Sn 29%"}, {"frequency_cm-1": 241, "symmetry": "Bg", "allowed_in": "Raman", "gruneisen_parameter": 0.02, "slope_cm-1_per_GPa": 0.1, "kinetic_energy_and_motion": "O 88%"}, {"frequency_cm-1": 249, "symmetry": "Bu", "allowed_in": "infrared", "gruneisen_parameter": 0.27, "slope_cm-1_per_GPa": 2.0, "kinetic_energy_and_motion": "Sn 78%, O 22%"}, {"frequency_cm-1": 268, "symmetry": "Au", "allowed_in": "infrared", "gruneisen_parameter": -0.05, "slope_cm-1_per_GPa": -0.4, "kinetic_energy_and_motion": "O 58%, Sn 42%"}, {"frequency_cm-1": 279, "symmetry": "Bu", "allowed_in": "infrared", "gruneisen_parameter": 0.25, "slope_cm-1_per_GPa": 2.1, "kinetic_energy_and_motion": "Sn 84%, O 16%"}, {"frequency_cm-1": 290, "symmetry": "Au", "allowed_in": "infrared", "gruneisen_parameter": 0.38, "slope_cm-1_per_GPa": 3.2, "kinetic_energy_and_motion": "Sn 75%, O 25%"}, {"frequency_cm-1": 331, "symmetry": "Bg", "allowed_in": "Raman", "gruneisen_parameter": 0.07, "slope_cm-1_per_GPa": 0.7, "kinetic_energy_and_motion": "O 99%"}, {"frequency_cm-1": 439, "symmetry": "Ag", "allowed_in": "Raman", "gruneisen_parameter": 0.39, "slope_cm-1_per_GPa": 5.1, "kinetic_energy_and_motion": "O 96%; stretches Sn–O"}, {"frequency_cm-1": 450, "symmetry": "Bg", "allowed_in": "Raman", "gruneisen_parameter": 0.3, "slope_cm-1_per_GPa": 4.0, "kinetic_energy_and_motion": "O 98%; stretches Sn–O"}, {"frequency_cm-1": 454, "symmetry": "Bu", "allowed_in": "infrared", "gruneisen_parameter": -0.16, "slope_cm-1_per_GPa": -2.1, "kinetic_energy_and_motion": "O 83%, Sn 17%; stretches Sn–O"}, {"frequency_cm-1": 475, "symmetry": "Bg", "allowed_in": "Raman", "gruneisen_parameter": 0.42, "slope_cm-1_per_GPa": 5.8, "kinetic_energy_and_motion": "O 97%; stretches Sn–O"}, {"frequency_cm-1": 487, "symmetry": "Ag", "allowed_in": "Raman", "gruneisen_parameter": 0.54, "slope_cm-1_per_GPa": 7.8, "kinetic_energy_and_motion": "O 97%; stretches Sn–O"}, {"frequency_cm-1": 489, "symmetry": "Au", "allowed_in": "infrared", "gruneisen_parameter": 0.2, "slope_cm-1_per_GPa": 2.9, "kinetic_energy_and_motion": "O 93%; stretches Sn–O"}, {"frequency_cm-1": 499, "symmetry": "Bu", "allowed_in": "infrared", "gruneisen_parameter": 0.22, "slope_cm-1_per_GPa": 3.2, "kinetic_energy_and_motion": "O 93%; stretches Sn–O"}, {"frequency_cm-1": 513, "symmetry": "Au", "allowed_in": "infrared", "gruneisen_parameter": 0.34, "slope_cm-1_per_GPa": 5.1, "kinetic_energy_and_motion": "O 95%; stretches Sn–O"}, {"frequency_cm-1": 553, "symmetry": "Bu", "allowed_in": "infrared", "gruneisen_parameter": 0.32, "slope_cm-1_per_GPa": 5.2, "kinetic_energy_and_motion": "O 93%; stretches Sn–O"}, {"frequency_cm-1": 580, "symmetry": "Au", "allowed_in": "infrared", "gruneisen_parameter": 0.51, "slope_cm-1_per_GPa": 8.6, "kinetic_energy_and_motion": "O 93%; stretches Sn–O"}, {"frequency_cm-1": 582, "symmetry": "Bg", "allowed_in": "Raman", "gruneisen_parameter": 0.37, "slope_cm-1_per_GPa": 6.3, "kinetic_energy_and_motion": "O 97%; stretches Sn–O"}, {"frequency_cm-1": 595, "symmetry": "Ag", "allowed_in": "Raman", "gruneisen_parameter": 0.49, "slope_cm-1_per_GPa": 8.6, "kinetic_energy_and_motion": "O 98%; stretches Sn–O"}, {"frequency_cm-1": 628, "symmetry": "Ag", "allowed_in": "Raman", "gruneisen_parameter": 0.29, "slope_cm-1_per_GPa": 5.4, "kinetic_energy_and_motion": "O 96%; stretches Sn–O"}, {"frequency_cm-1": 659, "symmetry": "Bu", "allowed_in": "infrared", "gruneisen_parameter": 0.52, "slope_cm-1_per_GPa": 10.1, "kinetic_energy_and_motion": "O 96%; stretches Sn–O"}, {"frequency_cm-1": 682, "symmetry": "Au", "allowed_in": "infrared", "gruneisen_parameter": 0.44, "slope_cm-1_per_GPa": 8.9, "kinetic_energy_and_motion": "O 96%; stretches Sn–O"}, {"frequency_cm-1": 722, "symmetry": "Bg", "allowed_in": "Raman", "gruneisen_parameter": 0.44, "slope_cm-1_per_GPa": 9.3, "kinetic_energy_and_motion": "O 99%; stretches Sn–O"}], "bulk_modulus_GPa": 34, "percent_change_of_axes_for_1_percent_of_volume": {"a": 0.72, "b": 0.24, "c": 0.05}}, "ground_state": {"method": "r²SCAN+rVV10", "program": "dft", "energy_above_hull_meV_per_atom": 25, "magnetic_order": "none"}, "notes_on_the_results": {"notes": ["A separate calculation of its harmonic spectrum, by frozen waves, found no imaginary mode at its own wavevectors."]}, "run_times": {"this_property": ["r²SCAN+rVV10 relaxation in a fixed cell, 9 runs (14 atoms, 160 k-points): from 6 s (1 step) to 24 s (5 steps) on 16 vCPUs (AMD EPYC), summing to 2.3 min.", "r²SCAN+rVV10 finite-difference Γ-point phonons with their ground state, 3 runs (14 atoms, 72 k-points): 91 to 99 s each on 16 vCPUs (AMD EPYC), summing to 4.8 min.", "Together these used 1.9 vCPU-hours."]}}